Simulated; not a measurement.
{"formula": "Na2SrCeF8", "space_group": "I-4m2", "property": "band gap", "method": {"name": "HSE06, without phonons or spin–orbit coupling, but for the values that name the coupling", "program": "dft", "known_error": "In our three tests on gaps that end in an empty f level, HSE06 without spin–orbit coupling lay 0 to 1.1 eV above the measured optical gap."}, "notes": ["The change that spin–orbit coupling makes to the gap is from HSE06 made self-consistent with it.", "Coordinates of k are in the reciprocal axes of the conventional cell."], "values": {"band_gap_eV": 4.74, "gap_type": "indirect, but nearly direct", "valence_top_at": "Γ", "conduction_bottom_at": "zone-boundary point k = (0.5, 0, 0.5)", "least_direct_gap_eV": 4.76, "least_direct_gap_at": "Γ", "band_gap_with_spin_orbit_eV": 4.6, "least_direct_gap_with_spin_orbit_eV": 4.61}, "structure": {"cell": {"a": 5.54, "c": 11.161}, "sites": [["Na", "2a", 0, 0, 0], ["Na", "2c", 0, 0.5, 0.25], ["Sr", "2b", 0, 0, 0.5], ["Ce", "2d", 0, 0.5, 0.75], ["F", "16j", 0.2354, 0.2615, 0.868]], "relaxed_in": "r²SCAN", "starting_structure": "a calculated one from the Alexandria database"}, "ground_state": {"method": "r²SCAN", "program": "dft", "energy_above_hull_meV_per_atom": 0, "band_gap_eV": 3.01, "magnetic_order": "none"}, "run_times": {"this_property": ["HSE06 single point with band energies (12 atoms, 32 k-points, bands at 2 k-points): 38 s on 16 vCPUs (Intel Xeon).", "r²SCAN+SOC single point with band energies (12 atoms, 32 k-points, with a search for the band edges over many further k-points): 16 s on 16 vCPUs (Intel Xeon).", "HSE06+SOC single point with band energies (12 atoms, 32 k-points, bands at 2 k-points): 2.1 min on 16 vCPUs (Intel Xeon).", "Together these used 48 vCPU-minutes."]}}